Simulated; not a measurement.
{"formula": "Ba2MgMoO6", "space_group": "Fm-3m", "property": "point defect", "of": {"defect": "Mo vacancy"}, "method": {"name": "HSE06 supercell at one k-point, with the atoms held where r²SCAN left them after a search in PBEsol, and corrected for its size", "program": "VASP 6.6.1, with our DFT code for the band gap and the permittivities, and pydefect 0.10.1 for the correction"}, "notes": ["Only the nearest neighbours are listed, so longer bonds may be left out.", "The remaining notes are on the crystal's structure and ground state.", "The gap in r²SCAN is typically 20 to 30% too narrow, by our tests."], "caution": "Some of these results are doubtful; see the notes after them.", "values": {"host_band_gap_eV": 3.46, "stable_charges": null, "transition_levels": [{"charges": "+4/+3", "above_valence_band_eV": 0.01, "below_conduction_band_eV": 3.45}, {"charges": "+3/+1", "above_valence_band_eV": null, "below_conduction_band_eV": null}, {"charges": "+1/-2", "above_valence_band_eV": null, "below_conduction_band_eV": null}, {"charges": "-2/-6", "above_valence_band_eV": null, "below_conduction_band_eV": null}]}, "structure": {"cell": {"a": 8.098}, "sites": [["Ba", "8c", 0.25, 0.25, 0.25], ["Mg", "4a", 0, 0, 0], ["Mo", "4b", 0.5, 0.5, 0.5], ["O", "24e", 0.2618, 0, 0]], "relaxed_in": "r²SCAN", "starting_structure": "a calculated one from the Materials Cloud three-dimensional crystals database, as copied in the data set Massive Atomic Diversity"}, "ground_state": {"method": "r²SCAN", "program": "our DFT code", "energy_above_hull_meV_per_atom": 0, "magnetic_order": "none"}, "notes_on_the_results": {"notes": ["Charges from +4 to −6 were calculated, in a supercell of 60 atoms whose images lie 9.9 Å apart. There, at one mean-value k-point, away from Γ, VASP relaxed 80 defect structures with PBEsol, and then, with r²SCAN, the best at each charge that the defect held. A relaxation stops, often at its first step in the second functional, once it is predicted to gain under 4 meV more in the first or 8 meV in the second, and that gain is counted. One that runs out of steps may have up to 50 meV left. The size correction (after Kumagai and Oba) uses a static permittivity of 23.", "VASP then ran HSE06 on twelve of the defect's structures and on the perfect cell, with the atoms held. Those are the states that were stable in r²SCAN or might become so, and the hybrid hasn't tested any other charge. The valence-band top is the perfect cell's highest level, moved by r²SCAN's step from its k-point to the true top, and the gap of 3.5 eV is HSE06's by our DFT code.", "The study in r²SCAN has these doubts. The closed shell at a charge of +2 came out unstable beside a stable open one, from whose structure it wasn't started. So a lower form or spin of it may have been missed, and its energy and levels aren't settled. The closed shell at a charge of 0 came out unstable beside a stable open one, from whose structure it wasn't started. So a lower form or spin of it may have been missed, and its energy and levels aren't settled. That charge may be the lowest in mid-gap, so the energy there isn't settled. With the Fermi level at the conduction-band bottom, Mg on Mo's site and a distant vacancy of Mg together may cost less, so there this vacancy may turn into such a pair. The hybrid ran only on its structures, so a level beside a charge of +2 and 0 isn't settled here either.", "A hybrid can put a charge's structures and spins in another order than r²SCAN does, and tends to favour bonds between anions. So any other one that r²SCAN had relaxed was to be repeated too, if by r²SCAN's differences of energy it would come within 0.2 eV of being stable in HSE06, or within 0.8 eV where it has more such bonds than r²SCAN's choice. None came so near.", "The level (+4/+3) lies 0.01 eV above the valence-band top and 3.45 eV below the conduction-band bottom. (+3/+1) isn't settled, and came out 1.58 eV above the valence-band top and 1.88 eV below the conduction-band bottom. It takes more than one electron at once (negative U), and there the charge +2 lies 0.83 eV higher. (+1/−2) isn't settled, and came out 1.97 eV above the valence-band top and 1.49 eV below the conduction-band bottom.", "At a charge of −6, its 6 nearest O (at first 1.93 Å away) move about 0.3 Å outwards. At a charge of −2, one O atom nearby moves 1.6 Å towards the site, and then has 2 O at 1.49 Å. At a charge of +1, with one unpaired electron and 78% of the atoms' spin on two O, one O atom nearby moves 1.5 Å, and then has 2 O at 1.45 Å, while one other O atom moves 1.4 Å, and 5 atoms have between them formed 3 O–O bonds of 1.40 to 1.45 Å. At a charge of +3, with one unpaired electron and 79% of the atoms' spin on four O, one O atom nearby moves 1.5 Å, and then has 2 O at 1.42 Å, while one other O atom moves 1.5 Å, and 6 atoms have between them formed 4 O–O bonds of 1.42 Å. At a charge of +4, one O atom nearby moves 1.5 Å, and then has 2 O at 1.36 Å, while one other O atom moves 1.5 Å, and 6 atoms have between them formed 4 O–O bonds of 1.36 Å.", "At a charge of +1, HSE06 leaves a force of 1.8 eV/Å, net of any in the perfect cell, on an atom, so that state might gain up to some tenths of an eV by relaxing.", "At a charge of −4 or above, the vacancy's holes can bond the anions around it in many ways. So further starting structures brought those anions together, or moved one towards the empty site. The most promising new structures, if any, were also relaxed in r²SCAN, and count where it finds them clearly lower. A still lower one isn't ruled out. That near the valence-band top, and at so high a charge, (+4/+3) may not lie in the gap at all, given the error of the correction for the cell's size. At a charge of −6 the correction for the cell's size is 5.9 eV. It takes the charge as a point, and hasn't been tested here at so high a charge, so what rests on that state is less sure than usual.", "In the study in r²SCAN, the last hole at a charge of +4 is bound hardly more deeply, if at all, than one that traps itself in the perfect crystal, which gains 0.47 eV with its self-interaction avoided. So it may belong or pass to the host, and that charge may not be stable. In such a compound of Mo, HSE06's gap may be too wide as well as too narrow, and the levels' depths err with it.", "Separate calculations, on this crystal or similar ones, suggest that, at a charge of −2, −3, −4, −5 or −6, the vacancy may have a lower structure than this search found, in which an atom of another element has left its own site for the empty one. So the values that this is estimated to change most aren't given, and others may be off by some tenths of an eV. The other values and notes are for the structures that were found, which may persist behind a barrier that wasn't calculated."], "on_the_method": {"known_error": "This sort of defect wasn't checked systematically, but donors' levels deeper than 0.1 eV were 0.3 eV from measured ones on average, and anion vacancies' 0.5 eV."}}, "run_times": {"this_property": ["Our DFT code, r²SCAN single point (10 atoms, 4×4×4 k-mesh): 5 s on 4 vCPUs (AMD EPYC).", "Our DFT code, HSE06 single point (10 atoms, 4×4×4 k-mesh): 8 s on 16 vCPUs (AMD EPYC).", "Our DFT code, r²SCAN single point with band energies (10 atoms, 5×5×5 k-mesh, bands at 4 k-points): 6 s on 4 vCPUs (Intel Xeon).", "Our DFT code, r²SCAN DFPT Γ-point phonons, permittivity and Born charges with their ground state (10 atoms, 5×5×5 k-mesh, further k-points of its own for the field's response): 22 s on 16 vCPUs (Intel Xeon).", "pydefect, finite-size charge corrections, 104 runs: 1 to 6 s each on 4 vCPUs, summing to 3.9 min.", "Its runs, timed or not, include those on the perfect crystal, and the semilocal search for the defect's structures."]}}